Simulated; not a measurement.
{"formula": "K2AgCdBr5", "space_group": "Cmc2_1", "property": "orbital make-up of the electronic states", "method": {"name": "r²SCAN+rVV10, with Löwdin's projections of the states", "program": "our DFT code", "known_error": "In our tests on 61 crystals, our DFT code and VASP agreed within 0.05 eV on a centre and 1 point on a share nine times in ten, but another choice of orbitals often changes a share by 10 to 60% of itself, and typically moves a centre by 0.1 eV, or by 0.3 for an early metal's d and 0.7 for a metal's p."}, "notes": ["Our DFT code projects the states on free atoms' orbitals, made orthogonal by Löwdin's method, and our own script averages over energy, so counts and shares are approximate.", "A shell's centre is the mean energy of the middle 80% of its filled states, over all its element's atoms, and its marks are the means around their 10% and 90% points. Its count includes its share of the bonds, so a formally empty shell has one too.", "In our tests against measurement (in arXiv:1505.05245 and arXiv:2007.11150), r²SCAN put the d states of Zn and Cd 1.6 to 3.2 eV too high.", "Energies are from the valence-band top, and states are counted down to −12 eV, or −17 for K 3p, Cd 4d and Br 4p. A shell may have gaps between its marks, so its centre is a mean and needn't be a level. Weight in a distant band can pull a mark far out, and the centre too.", "The shares of the highest filled and the lowest empty state are means over any states that are degenerate with them. Those within 0.3 eV can differ, since a flatter band nearby can outweigh that state.", "These states are calculated without spin–orbit coupling, which would split Br 4p.", "The remaining notes are on the crystal's structure and ground state.", "r²SCAN+rVV10 puts Cu's and Ag's filled d levels too high, so such a compound's gap is typically 1 to 2 eV too narrow, and can close."], "caution": "Some of these results are doubtful; see the notes after them.", "structure": {"cell": {"a": 4.332, "b": 19.414, "c": 12.647}, "sites": [["K", "4a", 0, 0.109, 0], ["K", "4a", 0, 0.13, 0.3736], ["Ag", "4a", 0, 0.2292, 0.7028], ["Cd", "4a", 0, 0.4091, 0.1592], ["Br", "4a", 0, 0.033, 0.7432], ["Br", "4a", 0, 0.3114, 0.3328], ["Br", "4a", 0, 0.2925, 0.0431], ["Br", "4a", 0, 0.3648, 0.6874], ["Br", "4a", 0, 0.4808, 0.9782]], "relaxed_in": "r²SCAN+rVV10", "starting_structure": "a calculated one from the Alexandria database"}, "values": {"filled_shells": {"K 3p": {"electrons_per_atom": 6.0, "centre_eV": -12.21, "lower_mark_eV": -12.3, "upper_mark_eV": -12.1}, "Ag 4d": {"electrons_per_atom": 9.9, "centre_eV": -1.96, "lower_mark_eV": -3.0, "upper_mark_eV": -0.3}, "Cd 4d": {"electrons_per_atom": 10.0, "centre_eV": -7.7, "lower_mark_eV": -7.9, "upper_mark_eV": -7.6}, "Br 4p": {"electrons_per_atom": 5.7, "centre_eV": -1.73, "lower_mark_eV": -3.3, "upper_mark_eV": -0.5}}, "shares_within_0.3_eV_of_the_valence_band_top_percent": {"Br 4p": 65, "Ag 4d": 33, "the rest": 2}, "shares_within_0.3_eV_of_the_conduction_band_bottom_percent": {"Br 4p": 21, "Ag 4d": 1, "the rest": 78}, "shares_of_the_highest_filled_state_percent": {"Br 4p": 63, "Ag 4d": 36, "the rest": 1}, "shares_of_the_lowest_empty_state_percent": {"Br 4p": 18, "Ag 4d": 1, "the rest": 81}}, "ground_state": {"method": "r²SCAN+rVV10", "program": "our DFT code", "energy_above_hull_meV_per_atom": 26, "magnetic_order": "none"}, "notes_on_the_results": {"notes": ["The highest energy at which K 3p holds most of the states is −12.02 eV, and the next band begins 4.05 eV above that.", "The rest of the states lies in shells that aren't named, such as most elements' outer s, or in no orbital, as between the atoms. At the conduction-band bottom it is so large that the named shells are a poor description. Most metals' empty p shells aren't projected on, so their neighbours' counts and shares take in part of that weight.", "The remaining notes are on the crystal's structure and ground state.", "The crystal's relaxation moved far from the starting structure."]}, "run_times": {"this_property": ["Our DFT code, r²SCAN+rVV10 single point with density of states (18 atoms, 108 k-points, 845-point k-mesh for the density of states): 3.3 min on 16 vCPUs (Intel Xeon)."]}}